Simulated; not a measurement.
{"formula": "Sr2IrSn2", "space_group": "C2/m", "property": "optical response and colour of a metal", "method": {"name": "r²SCAN", "program": "dft", "known_error": "In our tests on 21 metals, its reflectance near 633 nm missed the measured one by 4 percentage points in the median, but by 19 to 28 in copper, TiN and AuAl₂, and in an earlier test by 38 in VN."}, "notes": ["The spectrum is that of independent particles, without local fields or spin–orbit coupling. The free electrons' damping isn't calculated, but taken as 0.1 eV. The transitions between bands are smeared by 0.1 eV, and their lifetimes, which would smooth peaks and dips, are left out.", "A reflectance is a flat surface's at normal incidence, and the colour is that of its mirror reflection in daylight. They and ε are means over polarisations. The film is free-standing and has that mean ε, and the sunlight is AM1.5G. The sphere is far smaller than the wavelength, and a value for a range is a mean over photon energy.", "The lowest plasmon is taken as the first energy at which ε₁ rises through zero with an ε₂ under 2, or under 5 if that zero is sharp. The strongest peak of energy loss can lie far higher. Over 8 eV ε₁ often grazes zero, so the plasmon can be many eV wide, and another zero could have counted. Its energy hasn't been tested against measurement."], "values": {"unscreened_plasma_energy_of_free_electrons_eV": 2.82, "least_unscreened_plasma_energy_over_polarisations_eV": 1.74, "polarisation_of_plasmon_and_onset": "in the direction in which the crystal conducts best", "lowest_plasmon_eV": 11.8, "interband_onset_eV": null, "reflectance_percent": {"450 nm": 43, "550 nm": 43, "633 nm": 44, "650 nm": 44}, "permittivity_at_633_nm": {"ε1": 3.2, "ε2": 12}, "interband_ε2": {"0.5 eV": 49, "0.75 eV": 25, "1 eV": 14, "1.25 eV": 15, "1.5 eV": 12, "2 eV": 13, "3 eV": 7.7, "5 eV": 5.4}, "colour_CIELAB": {"L*": 72, "a*": 0, "b*": 2, "C*": 2}, "sunlight_absorbed_by_an_opaque_piece_percent": 52, "daylight_through_a_10_nm_film_percent": 35, "width_of_hyperbolic_range_eV": 0.0, "absorption_of_a_small_sphere_in_water_um2_per_um3": {"400 to 700 nm": 21, "700 to 1350 nm": 8.6}, "mean_interband_ε2_from_800_to_2500_nm": 20}, "structure": {"cell": {"a": 11.796, "b": 4.713, "c": 11.554, "beta": 116.97}, "sites": [["Sr", "4i", 0.0075, 0, 0.1657], ["Sr", "4i", 0.1882, 0, 0.6134], ["Ir", "4i", 0.2844, 0, 0.1611], ["Sn", "4i", 0.3172, 0, 0.94], ["Sn", "4i", 0.49, 0, 0.6252]], "relaxed_in": "r²SCAN", "starting_structure": "a calculated one from the Alexandria database"}, "ground_state": {"method": "r²SCAN", "program": "dft", "energy_above_hull_meV_per_atom": 29, "magnetic_order": "none"}, "notes_on_the_results": {"notes": ["The free electrons' plasma energy is 2.82 eV (3.9 along b, 2.3 nearly perpendicular to the ab plane and 1.7 at 7° from a). The plasmon is given for light polarised in the direction in which the crystal conducts best. That polarisation's ε₁ first rises through zero at 2.10 eV, but with an ε₂ of 8.9 that is too damped to count as a plasmon. The lowest zero that is sharp, or has little loss, is the plasmon at 11.80 eV.", "For light polarised in the direction in which the crystal conducts best, the ε₂ of the transitions between bands is already over 1 at 0.3 eV, the lowest energy that is looked at, so no onset is given. A clear window, in which it stays under 1 just above the plasmon, is looked for only where the plasmon lies under 5 eV.", "At 633 nm, by axis, ε is −1.2 + 8.9i along b, 0.82 + 15i at 55° from c and 10 + 14i at 28° from a. Depending on the polarisation, the reflectance runs from 42 to 46%, a contrast of 4 points.", "The absorption of a small sphere of it in water has no strong, clear peak between 0.5 and 5 eV, but rises to 77 μm² per μm³ by 5 eV. The sphere's plasmon needs ε₁ near −3.5 and a small ε₂.", "From 0.3 eV, the lowest energy that is looked at, to 4.96 eV, ε₁ is negative for one polarisation and positive for another, and that is the widest of several such stretches. But to count as hyperbolic it has to be larger in size than ε₂ in both, and no such range is 0.05 eV wide. Within that stretch it comes nearest at 1.12 eV, where ε is −13 + 13i along b and 11 + 11i at 28° from a."]}, "run_times": {"this_property": ["r²SCAN single point with independent-particle optics (10 atoms, 240 k-points, 175 bands, k·p interpolation between the k-points): 63 s on 16 vCPUs (AMD EPYC)."]}}